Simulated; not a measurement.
{"formula": "Pb2YAlS5", "space_group": "Cmc2_1", "property": "Bader charges", "method": {"name": "r²SCAN, with Bader's analysis of the density", "program": "our DFT code", "known_error": "In our tests on over 100 crystals, our DFT code's and VASP's mean charges of an element differed by 0.01 e in the median, and by about 0.3 e at most, in perchlorates, where our DFT code's match a calculation with all the electrons."}, "notes": ["Sites are numbered by element in the order of the structure's list, and are given only where an element's atoms differ by 0.05 e or more.", "A Bader charge is not an oxidation state: in a salt it's usually smaller, and in an alloy it also counts how the atoms share the space.", "Our own script averages the atoms' charges, and gives any maximum of the density on a bond between two like atoms of a non-metal or metalloid to those atoms.", "The values leave out spin–orbit coupling.", "The remaining notes are on the crystal's structure and ground state.", "The gap in r²SCAN is typically 20 to 30% too narrow, by our tests.", "With spin–orbit coupling a gap in r²SCAN is usually too narrow, so it needn't be nearer the real one than the gap without."], "values": {"mean_charges_e": {"Pb": 1.12, "Y": 2.02, "Al": 2.33, "S": -1.32}, "charges_of_unlike_sites_e": {"S1": -1.53, "S2": -1.22, "S3": -1.45, "S4": -1.13, "S5": -1.27}, "mean_basin_volumes_Å3": {"Pb": 24.8, "Y": 14.3, "Al": 5.3, "S": 30.1}}, "structure": {"cell": {"a": 3.904, "b": 17.616, "c": 12.782}, "sites": [["Pb", "4a", 0, 0.122, 0], ["Pb", "4a", 0, 0.13, 0.343], ["Y", "4a", 0, 0.1991, 0.7035], ["Al", "4a", 0, 0.4465, 0.0984], ["S", "4a", 0, 0.0376, 0.6955], ["S", "4a", 0, 0.2944, 0.3504], ["S", "4a", 0, 0.3214, 0.0556], ["S", "4a", 0, 0.3511, 0.6898], ["S", "4a", 0, 0.4889, 0.4502]], "relaxed_in": "r²SCAN", "starting_structure": "a calculated one from the Alexandria database"}, "ground_state": {"method": "r²SCAN", "program": "our DFT code", "energy_above_hull_meV_per_atom": 13, "magnetic_order": "none"}, "run_times": {"this_property": ["Our DFT code, r²SCAN single point with Bader charges (18 atoms, 120 k-points): 53 s on 4 vCPUs (Intel Xeon)."]}}